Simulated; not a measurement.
{"formula": "C2H9ClFeN3O3S", "space_group": "P-1", "property": "electric field gradients and quadrupole couplings", "method": {"name": "r²SCAN+rVV10", "program": "dft", "known_error": "In our tests on 74 crystals, 83 quadrupole couplings of various elements lay typically 10% from the measured ones, and within 25% four times in five, though small ones can be far off."}, "notes": ["The gradients are for atoms at rest. Vzz is the tensor's principal value of largest size. A coupling is the size of eQVzz/h, for the isotope's tabulated quadrupole moment Q (Stone, IAEA, INDC(NDS)-0833, 2021). A site's number counts its element's sites in the structure's order.", "Our tests had no ²H, and no ¹⁴N in a molecule. Where water or a CH₃, NH₃ or NH₄ group turns, a measured coupling is an average, and can be far smaller."], "caution": "Some of these results are doubtful; see the notes after them.", "values": {"sites": {"Fe": {"Vzz_1e21_V_per_m2": 4.53, "asymmetry": 0.63}, "C1": {"Vzz_1e21_V_per_m2": 2.59, "asymmetry": 0.54}, "C2": {"Vzz_1e21_V_per_m2": 3.52, "asymmetry": 0.32}, "O1": {"Vzz_1e21_V_per_m2": 9.43, "asymmetry": 0.16, "isotope": "17O", "quadrupole_coupling_size_MHz": 5.84, "highest_NQR_line_MHz": 1.74}, "O2": {"Vzz_1e21_V_per_m2": -14.8, "asymmetry": 0.72, "isotope": "17O", "quadrupole_coupling_size_MHz": 9.13, "highest_NQR_line_MHz": 2.53}, "O3": {"Vzz_1e21_V_per_m2": 9.6, "asymmetry": 0.15, "isotope": "17O", "quadrupole_coupling_size_MHz": 5.94, "highest_NQR_line_MHz": 1.77}, "N1": {"Vzz_1e21_V_per_m2": -2.25, "asymmetry": 0.35, "isotope": "14N", "quadrupole_coupling_size_MHz": 1.11, "highest_NQR_line_MHz": 0.931}, "N2": {"Vzz_1e21_V_per_m2": -2.15, "asymmetry": 0.38, "isotope": "14N", "quadrupole_coupling_size_MHz": 1.06, "highest_NQR_line_MHz": 0.897}, "N3": {"Vzz_1e21_V_per_m2": 2.77, "asymmetry": 0.5, "isotope": "14N", "quadrupole_coupling_size_MHz": 1.37, "highest_NQR_line_MHz": 1.2}, "H1": {"Vzz_1e21_V_per_m2": 2.72, "asymmetry": 0.05, "isotope": "2H", "quadrupole_coupling_size_MHz": 0.188, "highest_NQR_line_MHz": 0.143}, "H2": {"Vzz_1e21_V_per_m2": 2.13, "asymmetry": 0.06, "isotope": "2H", "quadrupole_coupling_size_MHz": 0.147, "highest_NQR_line_MHz": 0.113}, "H3": {"Vzz_1e21_V_per_m2": 3.67, "asymmetry": 0.13, "isotope": "2H", "quadrupole_coupling_size_MHz": 0.253, "highest_NQR_line_MHz": 0.198}, "H4": {"Vzz_1e21_V_per_m2": 2.69, "asymmetry": 0.07, "isotope": "2H", "quadrupole_coupling_size_MHz": 0.186, "highest_NQR_line_MHz": 0.143}, "H5": {"Vzz_1e21_V_per_m2": 3.71, "asymmetry": 0.14, "isotope": "2H", "quadrupole_coupling_size_MHz": 0.256, "highest_NQR_line_MHz": 0.201}, "H6": {"Vzz_1e21_V_per_m2": 2.65, "asymmetry": 0.03, "isotope": "2H", "quadrupole_coupling_size_MHz": 0.183, "highest_NQR_line_MHz": 0.139}, "H7": {"Vzz_1e21_V_per_m2": 2.6, "asymmetry": 0.04, "isotope": "2H", "quadrupole_coupling_size_MHz": 0.18, "highest_NQR_line_MHz": 0.137}, "H8": {"Vzz_1e21_V_per_m2": 2.69, "asymmetry": 0.04, "isotope": "2H", "quadrupole_coupling_size_MHz": 0.186, "highest_NQR_line_MHz": 0.141}, "H9": {"Vzz_1e21_V_per_m2": 2.69, "asymmetry": 0.07, "isotope": "2H", "quadrupole_coupling_size_MHz": 0.186, "highest_NQR_line_MHz": 0.143}, "S": {"Vzz_1e21_V_per_m2": -13.1, "asymmetry": 0.82, "isotope": "33S", "quadrupole_coupling_size_MHz": 22.0, "highest_NQR_line_MHz": 12.2}, "Cl": {"Vzz_1e21_V_per_m2": 2.29, "asymmetry": 0.63, "Vzz_axis": "towards a neighbouring H", "isotope": "35Cl", "quadrupole_coupling_size_MHz": 4.53, "highest_NQR_line_MHz": 2.41}}}, "structure": {"cell": {"a": 6.464, "b": 7.87, "c": 9.546, "alpha": 106.98, "beta": 90.64, "gamma": 113.1}, "sites": [["Fe", "2i", 0.0329, 0.3408, 0.4465], ["C", "2i", 0.252, 0.6566, 0.2782], ["C", "2i", 0.3349, 0.8683, 0.2849], ["O", "2i", 0.0891, 0.9011, 0.8472], ["O", "2i", 0.1615, 0.3384, 0.9516], ["O", "2i", 0.2059, 0.1784, 0.6149], ["N", "2i", 0.0451, 0.7891, 0.7281], ["N", "2i", 0.1433, 0.263, 0.555], ["N", "2i", 0.2875, 0.8773, 0.1351], ["H", "2i", 0.0772, 0.5715, 0.2234], ["H", "2i", 0.112, 0.806, 0.0986], ["H", "2i", 0.2654, 0.3127, 0.0088], ["H", "2i", 0.247, 0.9429, 0.3583], ["H", "2i", 0.2573, 0.4363, 0.9094], ["H", "2i", 0.3592, 0.5898, 0.2197], ["H", "2i", 0.3478, 1.0216, 0.1376], ["H", "2i", 0.3644, 0.8098, 0.0566], ["H", "2i", 0.5168, 0.9484, 0.323], ["S", "2i", 0.2708, 0.6382, 0.4639], ["Cl", "2i", 0.4709, 0.6836, 0.8479]], "relaxed_in": "r²SCAN+rVV10", "starting_structure": "a measured one from the Crystallography Open Database"}, "ground_state": {"method": "r²SCAN+rVV10", "program": "dft", "energy_above_hull_meV_per_atom": 317, "magnetic_order": "none"}, "notes_on_the_results": {"notes": ["By Löwdin's projections, Cl's p orbital along the axis of Vzz holds 1.85 electrons, and the two across it 1.90 each on average. These counts move charge from anions to cations, so they compare only between sites with like neighbours, and to about 0.03 electron. In our tests an imbalance of under 0.2 electron followed the gradient poorly.", "Where the asymmetry is near 1, Vzz's sign and axis say little.", "The remaining notes are on the crystal's structure and ground state.", "Its volume ends 6% smaller than in the measured structure from which it began. The calculation leaves out thermal and zero-point expansion.", "In our tests on crystals of molecules, so narrow a gap in r²SCAN+rVV10 was typically 40 to 50% narrower than HSE06's."]}, "run_times": {"this_property": ["r²SCAN+rVV10 single point with electric field gradients (40 atoms, 100 k-points): 23 s on 16 vCPUs (AMD EPYC).", "r²SCAN+rVV10 single point (40 atoms, 100 k-points): 33 s on 16 vCPUs (AMD EPYC).", "Together these used 15 vCPU-minutes."]}}